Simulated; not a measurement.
{"formula": "Sc2CoGe3", "space_group": "Cm", "property": "Bader charges", "method": {"name": "r²SCAN, with Bader's analysis of the density", "program": "our DFT code", "known_error": "In our tests on over 100 crystals, our DFT code's and VASP's mean charges of an element differed by 0.01 e in the median, and by about 0.3 e at most, in perchlorates, where our DFT code's match a calculation with all the electrons."}, "notes": ["Sites are numbered by element in the order of the structure's list, and are given only where an element's atoms differ by 0.05 e or more.", "A Bader charge is not an oxidation state: in a salt it's usually smaller, and in an alloy it also counts how the atoms share the space.", "Our own script averages the atoms' charges, and gives any maximum of the density on a bond between two like atoms of a non-metal or metalloid to those atoms.", "Electrons between the atoms, as in an electride, count as an atom's unless the density has a maximum there.", "The remaining notes are on the crystal's structure and ground state.", "r²SCAN puts the magnetic metals Cr, Fe and Co too low in energy beside many of their compounds, so one that has been made can seem unstable, most of all where that element is among its competing phases."], "structure": {"cell": {"a": 9.809, "b": 4.079, "c": 6.507, "beta": 129.71}, "sites": [["Sc", "2a", 0, 0, 0], ["Sc", "2a", 0.1162, 0, 0.5992], ["Co", "2a", 0.3779, 0, 0.5534], ["Ge", "2a", 0.3854, 0, 0.1971], ["Ge", "2a", 0.667, 0, 0.9254], ["Ge", "2a", 0.7438, 0, 0.4244]], "relaxed_in": "r²SCAN", "starting_structure": "a calculated one from the Alexandria database"}, "values": {"mean_charges_e": {"Sc": 1.51, "Co": -0.73, "Ge": -0.76}, "charges_of_unlike_sites_e": {"Ge1": -0.77, "Ge2": -0.85, "Ge3": -0.66}, "mean_basin_volumes_Å3": {"Sc": 11.5, "Co": 15.6, "Ge": 20.5}}, "ground_state": {"method": "r²SCAN", "program": "our DFT code", "energy_above_hull_meV_per_atom": 91, "magnetic_order": "none"}, "run_times": {"this_property": ["Our DFT code, r²SCAN single point with Bader charges (6 atoms, 1,008 k-points): 2.2 min on 4 vCPUs (Intel Xeon)."]}}